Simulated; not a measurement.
{"series": "Hf0.5Zr0.5O2 with 2n Sc on cation sites and n W on cation sites, in a cell of 32 formula units, stress-free", "what_changes": "the number n", "about": "These values are gathered from the members' own records, and the series may have further members that aren't given here. A pair of members is compared in the methods that have both. The methods disagree on it if two put it in opposite orders, each by more than any stated margin, and it's otherwise too close to tell if one is within that margin. Signs are counted likewise. A percentage is null where the mean size is within the margin. Agreement between methods doesn't show that they're right.", "quantities": [{"quantity": "the monoclinic (P2₁/c) phase's energy over the polar phase's, in meV per formula unit", "methods_and_checks": ["DFT, from structures that the learned potential PET-MAD proposed. Each semilocal functional has its own relaxations, and any other method is a single point on those of r²SCAN+rVV10. The nearest checks against measurements follow, for r²SCAN+rVV10. The tetragonal phase's energy over the monoclinic's at 0 K, against the heats of that change in hot HfO2 and ZrO2: 28% too high on 2 values (mark 30%); the change is 98% off. This missed our marks. Whether the dopants with which one lab found a high remanent polarisation (Y, La, Sr, Ba, Nd, Sm and Er) favour polar over monoclinic HfO2, at 6.25%, more than those with a low one (Al, Ga, In, Mg, Co and Ni): 42 of 42 pairs go the right way. This met our marks. The order within either group wasn't tested. Which way HfO2's phases move with more Y, Sr, Ba, Mg or Ce, against experiment: 5 of 6 go the right way. This met our marks. The wrong one is Mg's."], "members": [{"member": "n = 0 (Hf16Zr16O64)", "r²SCAN+rVV10": -38.9, "r²SCAN": -55.7, "PBEsol": -56.4, "LDA": -44.2, "HSE06": -65.6}, {"member": "n = 1 (Zr15Hf14Sc2WO64)", "r²SCAN+rVV10": -37.2, "r²SCAN": -53.5, "PBEsol": -54.9, "LDA": -43.1, "HSE06": -63.3}, {"member": "n = 2 (Hf13Zr13Sc4W2O64)", "r²SCAN+rVV10": -46.6, "PBEsol": -63.5, "LDA": -54.2, "HSE06": -69.3}]}, {"quantity": "the tetragonal (P4₂/nmc) phase's energy over the polar phase's, in meV per formula unit", "methods_and_checks": ["DFT, from structures that the learned potential PET-MAD proposed. Each semilocal functional has its own relaxations, and any other method is a single point on those of r²SCAN+rVV10. The nearest checks against measurements follow, for r²SCAN+rVV10. The tetragonal phase's energy over the monoclinic's at 0 K, against the heats of that change in hot HfO2 and ZrO2: 28% too high on 2 values (mark 30%); the change is 98% off. This missed our marks. Whether the dopants with which one lab found a high remanent polarisation (Y, La, Sr, Ba, Nd, Sm and Er) favour polar over monoclinic HfO2, at 6.25%, more than those with a low one (Al, Ga, In, Mg, Co and Ni): 42 of 42 pairs go the right way. This met our marks. The order within either group wasn't tested. Which way HfO2's phases move with more Y, Sr, Ba, Mg or Ce, against experiment: 5 of 6 go the right way. This met our marks. The wrong one is Mg's."], "members": [{"member": "n = 0 (Hf16Zr16O64)", "r²SCAN+rVV10": 53.9, "r²SCAN": 56.4, "PBEsol": 50.5, "LDA": 39.2, "HSE06": 54.2}, {"member": "n = 1 (Zr15Hf14Sc2WO64)", "r²SCAN+rVV10": 44.7, "r²SCAN": 45.8, "PBEsol": 43.1, "LDA": 34.3, "HSE06": 43.7}, {"member": "n = 2 (Hf13Zr13Sc4W2O64)", "note": "Its own record lists a doubt. The cell that is listed as tetragonal is so only on average. It has distorted with the cell's own period, and only 65% of the Hf and Zr that could have eight bonds keep them. An undistorted tetragonal phase would lie higher. In r²SCAN, the tetragonal phase relaxed to a structure nearer to the polar phase.", "r²SCAN+rVV10": 15.0, "PBEsol": 14.7, "LDA": 10.8, "HSE06": 7.3}], "agreement": {"margin": 2.0, "all methods": {"on_each_member's_sign": {"agree": 3, "disagree": 0}, "on_each_pair's_order": {"agree": 3, "disagree": 0}}, "PBEsol against r²SCAN+rVV10": {"on_each_member's_sign": {"agree": 3, "disagree": 0}, "on_each_pair's_order": {"agree": 3, "disagree": 0}, "mean_difference": -1.77, "mean_absolute_difference_as_percent_of_the_mean_size": 4.7, "mean_absolute_difference_in_changes_between_members_as_percent_of_their_mean_size": 8.0}, "LDA against r²SCAN+rVV10": {"on_each_member's_sign": {"agree": 3, "disagree": 0}, "on_each_pair's_order": {"agree": 3, "disagree": 0}, "mean_difference": -9.77, "mean_absolute_difference_as_percent_of_the_mean_size": 25.8, "mean_absolute_difference_in_changes_between_members_as_percent_of_their_mean_size": 27.0}, "HSE06 against r²SCAN+rVV10": {"on_each_member's_sign": {"agree": 3, "disagree": 0}, "on_each_pair's_order": {"agree": 3, "disagree": 0}, "mean_difference": -2.8, "mean_absolute_difference_as_percent_of_the_mean_size": 7.9, "mean_absolute_difference_in_changes_between_members_as_percent_of_their_mean_size": 20.6}, "r²SCAN against r²SCAN+rVV10": {"on_each_member's_sign": {"agree": 2, "disagree": 0}, "on_each_pair's_order": {"agree": 1, "disagree": 0}, "mean_difference": 1.8, "mean_absolute_difference_as_percent_of_the_mean_size": 3.7, "mean_absolute_difference_in_changes_between_members_as_percent_of_their_mean_size": 15.2}}}, {"quantity": "the polar phase's gap, in eV", "methods_and_checks": ["DFT, from structures that the learned potential PET-MAD proposed. Each semilocal functional has its own relaxations, and any other method is a single point on those of r²SCAN+rVV10. The gap counts a defect's level. The nearest checks against measurements follow. The HSE06 gap, against a film of Hf0.5Zr0.5O2: 6% too high on 1 value (mark 10%). This met our marks."], "members": [{"member": "n = 0 (Hf16Zr16O64)", "r²SCAN+rVV10": 4.58, "r²SCAN": 4.58, "PBEsol": 4.03, "LDA": 4.05, "HSE06": 5.72}, {"member": "n = 1 (Zr15Hf14Sc2WO64)", "r²SCAN+rVV10": 2.93, "r²SCAN": 2.97, "PBEsol": 2.58, "LDA": 2.54, "HSE06": 3.99}, {"member": "n = 2 (Hf13Zr13Sc4W2O64)", "r²SCAN+rVV10": 2.72, "r²SCAN": 2.76, "PBEsol": 2.36, "LDA": 2.31, "HSE06": 3.74}], "agreement": {"margin": 0.03, "all methods": {"on_each_member's_sign": {"agree": 3, "disagree": 0}, "on_each_pair's_order": {"agree": 3, "disagree": 0}}, "r²SCAN against r²SCAN+rVV10": {"on_each_member's_sign": {"agree": 3, "disagree": 0}, "on_each_pair's_order": {"agree": 3, "disagree": 0}, "mean_difference": 0.0267, "mean_absolute_difference_as_percent_of_the_mean_size": 0.8, "mean_absolute_difference_in_changes_between_members_as_percent_of_their_mean_size": 2.2}, "PBEsol against r²SCAN+rVV10": {"on_each_member's_sign": {"agree": 3, "disagree": 0}, "on_each_pair's_order": {"agree": 3, "disagree": 0}, "mean_difference": -0.42, "mean_absolute_difference_as_percent_of_the_mean_size": 12.3, "mean_absolute_difference_in_changes_between_members_as_percent_of_their_mean_size": 10.8}, "LDA against r²SCAN+rVV10": {"on_each_member's_sign": {"agree": 3, "disagree": 0}, "on_each_pair's_order": {"agree": 3, "disagree": 0}, "mean_difference": -0.443, "mean_absolute_difference_as_percent_of_the_mean_size": 13.0, "mean_absolute_difference_in_changes_between_members_as_percent_of_their_mean_size": 7.5}, "HSE06 against r²SCAN+rVV10": {"on_each_member's_sign": {"agree": 3, "disagree": 0}, "on_each_pair's_order": {"agree": 3, "disagree": 0}, "mean_difference": 1.07, "mean_absolute_difference_as_percent_of_the_mean_size": 31.5, "mean_absolute_difference_in_changes_between_members_as_percent_of_their_mean_size": 6.5}}}, {"quantity": "the barrier to uniform reversal by the tetragonal structure, in meV per formula unit", "methods_and_checks": ["DFT, from structures that the learned potential PET-MAD proposed. Each semilocal functional has its own relaxations, and any other method is a single point on those of r²SCAN+rVV10. A barrier is its top over the starting state, so it leaves out the larger climb from any lower structure on the way. Barriers have no measured values. The nearest checks against measurements follow, for r²SCAN+rVV10. The steepest slope of a uniform reversal's energy against its polarisation, on the route where it's least, against the coercive fields along c of (111) HfO2 films with Ce, Y or Zr: 7.7 times as large on 5 values (mark 50%). This missed our marks. Films switch by nuclei and moving walls."], "members": [{"member": "n = 0 (Hf16Zr16O64)", "r²SCAN+rVV10": 62.2, "r²SCAN": 61.1, "PBEsol": 59.2, "LDA": 56.9, "HSE06": 59.4}, {"member": "n = 1 (Zr15Hf14Sc2WO64)", "r²SCAN+rVV10": 57.7, "r²SCAN": 54.8, "PBEsol": 55.2, "LDA": 54.0, "HSE06": 53.6}, {"member": "n = 2 (Hf13Zr13Sc4W2O64)", "r²SCAN+rVV10": 42.5, "r²SCAN": 36.9, "PBEsol": 42.8, "LDA": 43.8, "HSE06": 32.5}], "agreement": {"margin": 2.0, "all methods": {"on_each_member's_sign": {"agree": 3, "disagree": 0}, "on_each_pair's_order": {"agree": 3, "disagree": 0}}, "r²SCAN against r²SCAN+rVV10": {"on_each_member's_sign": {"agree": 3, "disagree": 0}, "on_each_pair's_order": {"agree": 3, "disagree": 0}, "mean_difference": -3.2, "mean_absolute_difference_as_percent_of_the_mean_size": 5.9, "mean_absolute_difference_in_changes_between_members_as_percent_of_their_mean_size": 22.8}, "PBEsol against r²SCAN+rVV10": {"on_each_member's_sign": {"agree": 3, "disagree": 0}, "on_each_pair's_order": {"agree": 3, "disagree": 0}, "mean_difference": -1.73, "mean_absolute_difference_as_percent_of_the_mean_size": 3.6, "mean_absolute_difference_in_changes_between_members_as_percent_of_their_mean_size": 16.8}, "LDA against r²SCAN+rVV10": {"on_each_member's_sign": {"agree": 3, "disagree": 0}, "on_each_pair's_order": {"agree": 3, "disagree": 0}, "mean_difference": -2.57, "mean_absolute_difference_as_percent_of_the_mean_size": 6.3, "mean_absolute_difference_in_changes_between_members_as_percent_of_their_mean_size": 33.5}, "HSE06 against r²SCAN+rVV10": {"on_each_member's_sign": {"agree": 3, "disagree": 0}, "on_each_pair's_order": {"agree": 3, "disagree": 0}, "mean_difference": -5.63, "mean_absolute_difference_as_percent_of_the_mean_size": 10.4, "mean_absolute_difference_in_changes_between_members_as_percent_of_their_mean_size": 36.5}}}, {"quantity": "the barrier to uniform reversal across the cation planes, in meV per formula unit", "methods_and_checks": ["DFT, from structures that the learned potential PET-MAD proposed. Each semilocal functional has its own relaxations, and any other method is a single point on those of r²SCAN+rVV10. A barrier is its top over the starting state, so it leaves out the larger climb from any lower structure on the way. Barriers have no measured values. The nearest checks against measurements follow, for r²SCAN+rVV10. The steepest slope of a uniform reversal's energy against its polarisation, on the route where it's least, against the coercive fields along c of (111) HfO2 films with Ce, Y or Zr: 7.7 times as large on 5 values (mark 50%). This missed our marks. Films switch by nuclei and moving walls."], "members": [{"member": "n = 0 (Hf16Zr16O64)", "r²SCAN+rVV10": 148.2, "r²SCAN": 161.8, "PBEsol": 152.4, "LDA": 148.3, "HSE06": 181.5}, {"member": "n = 1 (Zr15Hf14Sc2WO64)", "r²SCAN+rVV10": 148.0, "r²SCAN": 161.1, "PBEsol": 151.1, "LDA": 147.3, "HSE06": 180.1}, {"member": "n = 2 (Hf13Zr13Sc4W2O64)", "r²SCAN+rVV10": 160.6, "r²SCAN": 174.3, "PBEsol": 161.1, "LDA": 151.5, "HSE06": 193.4}], "agreement": {"margin": 2.0, "all methods": {"on_each_member's_sign": {"agree": 3, "disagree": 0}, "on_each_pair's_order": {"agree": 2, "disagree": 0, "too_close_to_tell": 1}}, "r²SCAN against r²SCAN+rVV10": {"on_each_member's_sign": {"agree": 3, "disagree": 0}, "on_each_pair's_order": {"agree": 2, "disagree": 0, "too_close_to_tell": 1}, "mean_difference": 13.5, "mean_absolute_difference_as_percent_of_the_mean_size": 8.8, "mean_absolute_difference_in_changes_between_members_as_percent_of_their_mean_size": 4.8}, "PBEsol against r²SCAN+rVV10": {"on_each_member's_sign": {"agree": 3, "disagree": 0}, "on_each_pair's_order": {"agree": 2, "disagree": 0, "too_close_to_tell": 1}, "mean_difference": 2.6, "mean_absolute_difference_as_percent_of_the_mean_size": 1.7, "mean_absolute_difference_in_changes_between_members_as_percent_of_their_mean_size": 29.4}, "LDA against r²SCAN+rVV10": {"on_each_member's_sign": {"agree": 3, "disagree": 0}, "on_each_pair's_order": {"agree": 2, "disagree": 0, "too_close_to_tell": 1}, "mean_difference": -3.23, "mean_absolute_difference_as_percent_of_the_mean_size": 2.2, "mean_absolute_difference_in_changes_between_members_as_percent_of_their_mean_size": 73.0}, "HSE06 against r²SCAN+rVV10": {"on_each_member's_sign": {"agree": 3, "disagree": 0}, "on_each_pair's_order": {"agree": 2, "disagree": 0, "too_close_to_tell": 1}, "mean_difference": 32.7, "mean_absolute_difference_as_percent_of_the_mean_size": 21.5, "mean_absolute_difference_in_changes_between_members_as_percent_of_their_mean_size": 9.5}}}, {"quantity": "the barrier on the lowest free path found, in meV per formula unit", "methods_and_checks": ["DFT, from structures that the learned potential PET-MAD proposed. Each semilocal functional has its own relaxations, and any other method is a single point on those of r²SCAN+rVV10. A barrier is its top over the starting state, so it leaves out the larger climb from any lower structure on the way. On a free path the rows of atoms needn't reverse in step, so its barrier depends on the cell's size. The main method is r²SCAN+rVV10. The other methods have only the saddle that is highest in the main one. Barriers have no measured values. The nearest checks against measurements follow, for r²SCAN+rVV10. The steepest slope of a uniform reversal's energy against its polarisation, on the route where it's least, against the coercive fields along c of (111) HfO2 films with Ce, Y or Zr: 7.7 times as large on 5 values (mark 50%). This missed our marks. Films switch by nuclei and moving walls."], "members": [{"member": "n = 0 (Hf16Zr16O64)", "r²SCAN+rVV10": 56.8, "r²SCAN": 61.4, "PBEsol": 56.3, "LDA": 55.9}, {"member": "n = 1 (Zr15Hf14Sc2WO64)", "r²SCAN+rVV10": 45.3, "r²SCAN": 41.7, "PBEsol": 43.7, "LDA": 42.7, "HSE06": 38.6}, {"member": "n = 2 (Hf13Zr13Sc4W2O64)", "r²SCAN+rVV10": 28.4, "r²SCAN": 24.2, "PBEsol": 27.5, "LDA": 31.0, "HSE06": 20.4}]}, {"quantity": "the polarisation that reverses by the tetragonal structure, in μC/cm²", "methods_and_checks": ["DFT, from structures that the learned potential PET-MAD proposed. Each semilocal functional has its own relaxations, and any other method is a single point on those of r²SCAN+rVV10. The nearest checks against measurements follow, for r²SCAN+rVV10. The polarisation by the tetragonal route, against spontaneous ones inferred from Y-doped HfO2 films: 12% off on 3 values (mark 20%). This met our marks. That polarisation, against √3 times the remanent one of (111) HfO2 films with Ce, Y or Zr: 2.1 times as large on 5 values (mark 20%); the changes are 46% off; 2 of 2 go the right way. This missed our marks. A remanent value counts only the part of a film that is polar and switches."], "members": [{"member": "n = 0 (Hf16Zr16O64)", "r²SCAN+rVV10": 53.8, "r²SCAN": 52.0, "PBEsol": 54.5, "LDA": 56.7}, {"member": "n = 1 (Zr15Hf14Sc2WO64)", "r²SCAN+rVV10": 53.6, "r²SCAN": 51.3, "PBEsol": 54.0, "LDA": 56.5}, {"member": "n = 2 (Hf13Zr13Sc4W2O64)", "r²SCAN+rVV10": 51.0, "r²SCAN": 48.1, "PBEsol": 51.5, "LDA": 54.7}], "agreement": {"margin": 0.3, "all methods": {"on_each_member's_sign": {"agree": 3, "disagree": 0}, "on_each_pair's_order": {"agree": 2, "disagree": 0, "too_close_to_tell": 1}}, "r²SCAN against r²SCAN+rVV10": {"on_each_member's_sign": {"agree": 3, "disagree": 0}, "on_each_pair's_order": {"agree": 2, "disagree": 0, "too_close_to_tell": 1}, "mean_difference": -2.33, "mean_absolute_difference_as_percent_of_the_mean_size": 4.4, "mean_absolute_difference_in_changes_between_members_as_percent_of_their_mean_size": 39.3}, "PBEsol against r²SCAN+rVV10": {"on_each_member's_sign": {"agree": 3, "disagree": 0}, "on_each_pair's_order": {"agree": 2, "disagree": 0, "too_close_to_tell": 1}, "mean_difference": 0.533, "mean_absolute_difference_as_percent_of_the_mean_size": 1.0, "mean_absolute_difference_in_changes_between_members_as_percent_of_their_mean_size": 10.7}, "LDA against r²SCAN+rVV10": {"on_each_member's_sign": {"agree": 3, "disagree": 0}, "on_each_pair's_order": {"agree": 2, "disagree": 0, "too_close_to_tell": 1}, "mean_difference": 3.17, "mean_absolute_difference_as_percent_of_the_mean_size": 6.0, "mean_absolute_difference_in_changes_between_members_as_percent_of_their_mean_size": 28.6}}}, {"quantity": "the polarisation that reverses across the cation planes, in μC/cm²", "methods_and_checks": ["DFT, from structures that the learned potential PET-MAD proposed. Each semilocal functional has its own relaxations, and any other method is a single point on those of r²SCAN+rVV10. The nearest checks against measurements follow, for r²SCAN+rVV10. The polarisation by the tetragonal route, against spontaneous ones inferred from Y-doped HfO2 films: 12% off on 3 values (mark 20%). This met our marks. That polarisation, against √3 times the remanent one of (111) HfO2 films with Ce, Y or Zr: 2.1 times as large on 5 values (mark 20%); the changes are 46% off; 2 of 2 go the right way. This missed our marks. A remanent value counts only the part of a film that is polar and switches."], "members": [{"member": "n = 0 (Hf16Zr16O64)", "r²SCAN+rVV10": 67.3, "r²SCAN": 68.5, "PBEsol": 67.0, "LDA": 66.7}, {"member": "n = 1 (Zr15Hf14Sc2WO64)", "r²SCAN+rVV10": 67.9, "r²SCAN": 69.6, "LDA": 67.3}, {"member": "n = 2 (Hf13Zr13Sc4W2O64)", "r²SCAN+rVV10": 70.9, "r²SCAN": 72.9, "PBEsol": 70.6, "LDA": 69.7}]}]}